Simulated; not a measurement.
{"material": "amorphous SiO₂/largely crystalline HfO₂ with an oxide layer of 75% Bi and 25% La", "family": "dipole layers between amorphous silica and largely crystalline hafnia", "design": {"dopant": "La", "codopant": "Bi", "share": 75}, "added_cations_1e14_per_cm2": {"Bi": 5.44, "La": 1.81}, "method": "Learned potentials made this structure. NEP89 quenched the two films, and PET-MAD relaxed them, and then, with every mass set to 25 u, melted the middle of the stack at 5000 K, held it at 3200 K for 4.5 ps, cooled it to 1400 K in 9 ps and then to 100 K, and relaxed it. r²SCAN at 500 eV (PAW, Γ point, dipole correction) then relaxed it for up to 12 steps, towards 0.12 eV/Å. Atoms tagged 0 stayed where the potentials put them, and those tagged 2 moved as one body. The undoped stacks' and crystalline oxides' values were calculated beforehand in the DFT code, with the same PAW files. A threshold shift is the vacuum step of a blank, which is the same stack with a layer of HfO₂, less this stack's.", "check_against_measurements": "This method missed its check: for six elements, differences between mean shifts were 0.32 V off, where 0.25 was allowed and predicting no change gives 0.44. That supports a large change's direction, and not its size. The other quantities are unchecked. No measured shift was compared for Bi.", "limits": "There is no silicon channel, gate metal or fixed charge, and the layer was put at the interface by hand. The potentials have no explicit long-range electrostatics. PET-MAD's energies favour large dipoles more than r²SCAN's do, so it probably exaggerates differences between layers. The slab's free faces can set its gap. The melt's height is fixed by an assumed volume for each oxide, which the added thickness mostly repeats.", "note": "This is one small glass. Its step scatters from glass to glass by 0.6 to 1.2 V, depending on the layer, so only the mean of many is a prediction. A state's shares are as the DFT code divides it among the atoms, and another division would give other shares.", "zero_of_the_shifts": "The blank only adds HfO₂ to HfO₂, which should shift nothing, yet its vacuum step lies 0.26 ± 0.05 V from that of the stack with no layer, for an unknown cause. So the zero of these shifts is unsure by about that much, and those from the blank were mostly more negative than the measured ones.", "threshold_shift_of_all_cells_V": {"mean": -0.705, "standard_error": 0.06, "cells": 126, "mean_from_the_stack_with_no_layer": -0.448}, "r2SCAN": {"vacuum_step_hafnia_less_silica_eV": -0.737, "slab_gap_eV": 3.58, "highest_filled_state_shares": {"Si": 0.0, "O": 0.95, "Hf": 0.05, "La": 0.0, "Bi": 0.0}, "lowest_empty_state_shares": {"Si": 0.01, "O": 0.44, "Hf": 0.02, "La": 0.04, "Bi": 0.48}, "threshold_shift_V": -0.53, "largest_force_left_eV_per_angstrom": 0.08, "dopants": {"Bi": {"effective_coordination_number": 3.74, "oxygen_bond_angstrom": 2.198, "share_of_its_oxygens_on_Si": 0.6, "share_of_its_oxygens_on_Hf": 0.45}, "La": {"effective_coordination_number": 4.95, "oxygen_bond_angstrom": 2.402, "share_of_its_oxygens_on_Si": 0.89, "share_of_its_oxygens_on_Hf": 0.11}}, "Si_O_Si_bridges": 39, "oxygens_on_one_Si": 18, "O_O_bonds": 0}, "structure_from_the_learned_potentials": {"cell_angstrom": [10.5, 10.5, 30.0], "elements": "Si O Si O O O O O O Si O O Si O O O Si O O O Si O O O Si O O O O O Si O Si Si Si Si Si Si O O O O O Si Si O O O Si O O Si O Si Si O O Si O Si O O O O Si O O O O O Si O O O O Hf O O O O Hf O O Hf O Hf Hf O O O O O Hf O Hf O Hf O Hf Hf Hf O Hf O Hf O Hf O Hf O O Hf O O Hf O Hf O O O O O O Hf Hf Hf Hf O O O O Hf O O O O O O O O O Hf O O La O O Bi O O O La Bi O Bi O O Bi Bi O Bi O O O", "tags": "11010110011110111000000011111010111100011100100100101001100110111001000112222112122212121111211211121212221122211211221112111221122222221111221211111111111111111111", "positions_angstrom": [[9.835, 4.63, 12.949], [5.229, 4.143, 12.707], [9.562, 9.841, 6.685], [8.345, 8.222, 13.281], [8.583, 8.67, 6.077], [9.765, 3.426, 11.796], [5.862, 1.69, 12.344], [3.155, 3.699, 8.24], [9.185, 4.072, 5.98], [5.105, 2.899, 11.65], [3.32, 0.578, 9.937], [1.632, 0.713, 11.93], [7.208, 8.075, 9.957], [2.905, 9.26, 7.973], [3.667, 8.449, 10.335], [5.624, 3.24, 10.128], [2.802, 9.574, 9.542], [1.441, 1.63, 7.676], [7.373, 2.01, 6.16], [2.531, 6.176, 7.69], [7.741, 3.559, 6.611], [5.068, 5.57, 7.97], [2.299, 7.861, 5.75], [6.284, 1.317, 8.431], [3.719, 2.528, 15.583], [1.512, 2.634, 9.977], [9.762, 0.642, 11.151], [9.833, 5.694, 16.174], [8.374, 1.596, 13.126], [8.574, 0.166, 7.702], [4.43, 7.07, 10.727], [7.752, 3.458, 8.267], [4.621, 7.48, 13.932], [6.875, 2.557, 9.325], [9.532, 4.374, 17.059], [8.973, 1.989, 11.66], [7.122, 0.737, 7.175], [2.515, 6.272, 6.073], [0.587, 4.054, 7.696], [3.475, 2.644, 11.617], [0.598, 4.18, 20.804], [3.619, 5.78, 10.08], [2.121, 0.061, 5.772], [1.067, 1.28, 6.107], [9.33, 7.674, 12.139], [4.037, 5.784, 5.596], [10.129, 0.573, 5.773], [1.226, 9.58, 9.967], [3.575, 5.255, 8.525], [0.416, 9.106, 7.197], [8.584, 4.413, 13.924], [7.108, 8.424, 6.776], [9.989, 6.174, 12.428], [5.492, 5.781, 6.41], [1.964, 9.177, 6.647], [6.819, 9.489, 10.587], [5.976, 7.041, 10.312], [1.657, 3.068, 8.412], [7.347, 8.009, 8.336], [2.476, 1.634, 10.853], [0.078, 8.791, 12.106], [6.373, 9.893, 6.617], [3.868, 4.124, 15.232], [5.69, 1.303, 18.901], [0.512, 10.135, 11.316], [0.985, 2.749, 5.398], [1.237, 5.369, 5.524], [7.901, 2.144, 10.48], [6.233, 7.219, 6.144], [6.572, 4.59, 6.084], [0.334, 4.105, 6.095], [3.175, 6.846, 14.507], [7.967, 3.997, 17.137], [2.328, 8.135, 22.782], [0.565, 3.202, 24.597], [4.077, 7.022, 23.068], [5.822, 5.615, 22.582], [9.265, 9.332, 18.821], [4.073, 1.511, 20.92], [7.581, 0.395, 24.534], [5.845, 0.049, 20.519], [4.073, 3.206, 24.595], [0.571, 0.393, 24.539], [4.07, 1.771, 23.07], [9.326, 1.78, 18.959], [0.577, 7.019, 23.075], [9.408, 5.413, 20.444], [7.569, 3.205, 24.593], [7.765, 4.198, 20.179], [4.961, 9.023, 13.848], [4.096, 9.477, 20.762], [0.039, 3.162, 16.567], [9.319, 4.354, 24.17], [4.124, 7.324, 17.189], [5.942, 5.195, 20.447], [2.315, 0.358, 22.585], [9.264, 0.24, 20.398], [7.597, 9.456, 20.733], [7.391, 2.632, 18.697], [2.319, 4.354, 24.17], [2.32, 0.062, 20.488], [5.821, 2.886, 22.775], [0.528, 8.115, 19.214], [4.069, 5.646, 24.536], [0.567, 1.768, 23.068], [4.083, 8.454, 24.597], [7.615, 8.017, 19.272], [0.62, 6.784, 20.898], [5.822, 4.356, 24.164], [7.576, 8.454, 24.594], [5.827, 8.138, 22.773], [4.079, 7.999, 19.288], [3.991, 2.232, 17.161], [9.32, 5.614, 22.589], [2.34, 5.332, 20.49], [5.897, 6.616, 19.037], [9.33, 9.607, 24.166], [9.33, 8.136, 22.781], [4.098, 4.23, 20.725], [5.687, 3.854, 18.818], [7.499, 7.588, 17.088], [0.582, 8.451, 24.602], [10.055, 4.452, 18.604], [3.976, 2.741, 19.26], [0.653, 2.769, 19.313], [7.572, 1.77, 23.064], [5.83, 9.604, 24.165], [0.513, 9.545, 20.656], [2.236, 1.452, 19.041], [5.824, 0.362, 22.582], [7.568, 5.647, 24.542], [7.577, 7.021, 23.069], [4.073, 0.395, 24.538], [2.318, 2.882, 22.785], [9.325, 0.361, 22.578], [2.313, 5.61, 22.587], [2.325, 1.964, 15.02], [9.329, 6.848, 19.04], [4.012, 6.758, 20.894], [0.522, 1.519, 20.943], [0.571, 5.643, 24.547], [2.328, 9.604, 24.17], [7.487, 1.498, 20.79], [9.319, 2.889, 22.776], [6.739, 10.042, 12.713], [5.814, 9.147, 18.906], [5.783, 6.607, 14.648], [5.917, 6.096, 16.751], [0.721, 7.915, 17.051], [2.354, 3.968, 18.889], [4.355, 6.873, 12.351], [6.847, 3.039, 14.361], [3.21, 4.923, 13.312], [4.953, 1.661, 14.957], [2.233, 6.368, 16.731], [0.735, 4.211, 13.775], [8.601, 7.559, 10.67], [9.31, 7.686, 15.922], [5.439, 0.466, 16.854], [7.598, 6.69, 20.936], [0.344, 2.305, 14.691], [2.242, 6.649, 18.92], [2.387, 9.144, 18.97], [7.112, 1.65, 16.757]]}, "structure_after_r2SCAN": {"cell_angstrom": [10.5, 10.5, 30.0], "elements": "Si O Si O O O O O O Si O O Si O O O Si O O O Si O O O Si O O O O O Si O Si Si Si Si Si Si O O O O O Si Si O O O Si O O Si O Si Si O O Si O Si O O O O Si O O O O O Si O O O O Hf O O O O Hf O O Hf O Hf Hf O O O O O Hf O Hf O Hf O Hf Hf Hf O Hf O Hf O Hf O Hf O O Hf O O Hf O Hf O O O O O O Hf Hf Hf Hf O O O O Hf O O O O O O O O O Hf O O La O O Bi O O O La Bi O Bi O O Bi Bi O Bi O O O", "tags": "11010110011110111000000011111010111100011100100100101001100110111001000112222112122212121111211211121212221122211211221112111221122222221111221211111111111111111111", "positions_angstrom": [[9.821, 4.578, 12.85], [5.135, 4.198, 12.657], [9.562, 9.841, 6.685], [8.331, 8.138, 13.296], [8.583, 8.67, 6.077], [9.746, 3.356, 11.725], [5.858, 1.741, 12.304], [3.155, 3.699, 8.24], [9.185, 4.072, 5.98], [5.057, 2.934, 11.632], [3.285, 0.578, 9.935], [1.579, 0.69, 11.909], [7.184, 8.059, 9.946], [2.905, 9.26, 7.973], [3.704, 8.46, 10.274], [5.596, 3.258, 10.106], [2.794, 9.571, 9.536], [1.441, 1.63, 7.676], [7.373, 2.01, 6.16], [2.531, 6.176, 7.69], [7.741, 3.559, 6.611], [5.068, 5.57, 7.97], [2.299, 7.861, 5.75], [6.284, 1.317, 8.431], [3.5, 2.664, 15.416], [1.487, 2.634, 9.972], [9.729, 0.582, 11.072], [9.599, 5.968, 15.936], [8.349, 1.519, 13.076], [8.574, 0.166, 7.702], [4.433, 7.075, 10.672], [7.752, 3.458, 8.267], [4.449, 7.609, 13.821], [6.851, 2.566, 9.318], [9.348, 4.656, 16.851], [8.946, 1.921, 11.615], [7.122, 0.737, 7.175], [2.515, 6.272, 6.073], [0.587, 4.054, 7.696], [3.436, 2.624, 11.615], [0.393, 4.452, 20.574], [3.6, 5.782, 10.069], [2.121, 0.061, 5.772], [1.067, 1.28, 6.107], [9.31, 7.634, 12.117], [4.037, 5.784, 5.596], [10.129, 0.573, 5.773], [1.227, 9.515, 9.973], [3.575, 5.255, 8.525], [0.416, 9.106, 7.197], [8.611, 4.324, 13.862], [7.108, 8.424, 6.776], [9.952, 6.12, 12.33], [5.492, 5.781, 6.41], [1.964, 9.177, 6.647], [6.759, 9.46, 10.576], [5.979, 6.994, 10.271], [1.657, 3.068, 8.412], [7.347, 8.009, 8.336], [2.432, 1.621, 10.855], [0.045, 8.758, 12.104], [6.373, 9.893, 6.617], [3.532, 4.253, 15.052], [5.506, 1.581, 18.696], [0.483, 10.094, 11.295], [0.985, 2.749, 5.398], [1.237, 5.369, 5.524], [7.869, 2.106, 10.449], [6.233, 7.219, 6.144], [6.572, 4.59, 6.084], [0.334, 4.105, 6.095], [2.996, 6.971, 14.332], [7.802, 4.184, 16.897], [2.122, 8.401, 22.553], [0.359, 3.468, 24.368], [3.871, 7.288, 22.84], [5.616, 5.881, 22.354], [9.064, 9.624, 18.572], [3.867, 1.773, 20.689], [7.375, 0.661, 24.305], [5.634, 0.316, 20.304], [3.867, 3.472, 24.366], [0.365, 0.659, 24.311], [3.864, 2.037, 22.842], [9.127, 2.058, 18.726], [0.371, 7.285, 22.846], [9.202, 5.706, 20.221], [7.363, 3.47, 24.364], [7.562, 4.477, 19.958], [4.775, 9.159, 13.708], [3.891, 9.741, 20.539], [-0.057, 3.467, 16.481], [9.113, 4.62, 23.941], [3.919, 7.555, 16.98], [5.729, 5.471, 20.245], [2.109, 0.624, 22.356], [9.076, 0.514, 20.161], [7.395, 9.74, 20.502], [7.194, 2.893, 18.531], [2.113, 4.62, 23.941], [2.111, 0.348, 20.257], [5.615, 3.152, 22.546], [0.337, 8.39, 18.982], [3.863, 5.911, 24.308], [0.361, 2.034, 22.839], [3.877, 8.72, 24.368], [7.41, 8.3, 19.052], [0.408, 7.058, 20.665], [5.616, 4.621, 23.935], [7.37, 8.72, 24.366], [5.621, 8.404, 22.545], [3.861, 8.268, 19.074], [3.849, 2.46, 16.991], [9.114, 5.88, 22.36], [2.13, 5.601, 20.276], [5.678, 6.907, 18.857], [9.124, 9.873, 23.937], [9.124, 8.402, 22.553], [3.89, 4.498, 20.51], [5.494, 4.138, 18.608], [7.241, 7.84, 16.889], [0.376, 8.717, 24.374], [9.83, 4.781, 18.402], [3.773, 3.02, 19.044], [0.446, 3.067, 19.062], [7.366, 2.036, 22.835], [5.624, 9.87, 23.936], [0.306, 9.819, 20.423], [2.027, 1.744, 18.813], [5.618, 0.628, 22.354], [7.362, 5.913, 24.313], [7.371, 7.287, 22.84], [3.867, 0.661, 24.31], [2.112, 3.148, 22.556], [9.119, 0.627, 22.35], [2.107, 5.876, 22.358], [2.127, 1.935, 15.016], [9.116, 7.149, 18.805], [3.805, 7.026, 20.679], [0.317, 1.794, 20.698], [0.365, 5.909, 24.318], [2.122, 9.87, 23.942], [7.288, 1.784, 20.552], [9.113, 3.155, 22.548], [6.643, 10.078, 12.673], [5.599, 9.439, 18.668], [5.637, 6.79, 14.541], [5.712, 6.308, 16.616], [0.565, 8.144, 16.838], [2.16, 4.266, 18.652], [4.312, 6.93, 12.277], [6.788, 3.063, 14.34], [3.064, 5.02, 13.126], [4.744, 1.843, 14.772], [2.038, 6.578, 16.537], [0.723, 4.188, 13.658], [8.576, 7.568, 10.657], [9.094, 7.985, 15.768], [5.226, 0.649, 16.697], [7.4, 6.964, 20.709], [0.166, 2.38, 14.71], [2.053, 6.936, 18.722], [2.184, 9.44, 18.744], [6.941, 1.796, 16.541]]}, "run_times": ["melt and quench of 2 cells with the learned potential PET-MAD, 64 runs (164 atoms): 2,636 to 8,797 s each on 4 vCPUs (AMD EPYC, Intel Xeon).", "r²SCAN relaxation, 127 runs (164 atoms): 116 to 1,249 s each on 16 vCPUs (AMD EPYC, Intel Xeon).", "HSE06 single point, 4 runs (164 atoms): 659 to 1,110 s each on 16 vCPUs (Intel Xeon)."]}